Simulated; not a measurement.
{"property": "core-level binding energies and their shifts (XPS)", "surface": "bare Rh(111)", "species": "What this step leaves on the surface.", "step": "Dissociative adsorption, on bare Rh(111): Hf(NMe₂)₄ dissociates at its bond to NMe₂", "equation": "Hf(NMe₂)₄ → Hf(NMe₂)₃* + NMe₂*", "notation": "A star marks what is bound to the surface. NMe₂ is dimethylamido.", "molecules": ["Hf(NMe₂)₄, tetrakis(dimethylamido)hafnium (TDMAH)"], "structure_from": "r²SCAN+rVV10 in our DFT code relaxed it, after a search with a learned potential. In that functional the step's energy is -3.97 eV, where a negative one is downhill. That doesn't show that the step occurs, and the product may have lower forms.", "series": ["Core levels after a step on several surfaces: Hf(NMe₂)₄ dissociates at its bond to NMe₂, changing the surface", "Core levels after a step on bare Rh(111): M(NMe₂)₄ dissociates at its bond to NMe₂, changing the central atom M", "Core levels after a step on bare Rh(111): HfL₄ dissociates at its bond to L, changing the ligand L"], "slab": "The slab was cut from the bulk crystal, with 4 atomic layers. The lowest 2 are held at the bulk's places. Here its cell has 64 Rh, Hf, 8 C, 4 N and 24 H in all, on 0.99 nm², which makes 1.01 of the added species per nm².", "definition": "A binding energy is the energy that takes one electron out of that atom's core shell, with the other electrons relaxed and the nuclei held, as in the main line of an X-ray photoelectron spectrum (XPS). It counts from the Fermi level. For a shift from a gas, the clean face's work function is added. A shift is this line less the other, so that a positive one is a higher binding energy. Its initial-state part is the change in the depth of the shell's Kohn–Sham level without a hole, and its final-state part is the rest, which is negative where the hole is better screened. Satellites, multiplets and vibrations are left out.", "method": "Plane-wave PAW DFT in VASP 6.6.1, in r²SCAN, RPBE and PBEsol, all on that one structure, with a cutoff of 450 eV, real-space projectors, Gaussian smearing of 0.15 eV, a Γ-centred 3×3 mesh, and the Coulomb kernel cut off across the vacuum. The PAW files are Rh, Hf_sv_GW, C, N_GW and H. Each energy is the difference of two self-consistent total energies, with and without the hole (ΔSCF). The hole is spherical and has no spin, and the rest of the core is frozen. The runs have no spin. The electron goes to the Fermi level. Our own classical correction, for a charge and its mirror image with the calculated dipole, takes out the repulsion of the hole's periodic images. Charges are Bader's, from critic2, and count the hole's own. They're only a rough guide to a shift, since a hole makes its atom's basin swell, and the border between two atoms of one element moves easily. So a species' gain of Bader electrons overstates what the hole draws from the slab, most of all where its atom is bonded to the surface. A bond here is a distance within about 0.4 Å of the sum of two covalent radii.", "scale": "The calculation gives only differences, so each functional is made to match one measured line of each element, which no shift depends on: Hf 4f7/2 at 14.2 eV from the Fermi level in hafnium (as given by the X-Ray Data Booklet); N 1s at 405.52 eV in NH3 gas (as given by Jana and Herbert, 2023); C 1s at 290.84 eV in CH4 gas (as given by Wang and Chong, 2025); Rh 3d5/2 at 307.2 eV from the Fermi level in rhodium (as given by the X-Ray Data Booklet).", "known_errors": "Our lab check was on faces of metals, clean and with atoms or small molecules. r²SCAN missed 19 measured shifts of the substrate's own top atoms by 0.07 eV on average, or 20% of their mean size (RPBE by 0.06 eV and PBEsol by 0.06 eV), and by 0.1 at most, and had the right sign in 15 of the 15 of 0.2 eV or more. It missed 34 binding energies by 0.20 eV on average, or 0.05% (RPBE by 0.26 eV and PBEsol by 0.27 eV), and by 0.7 at most. In a change of those from one species or surface to another it missed by 0.29 eV, or 23% of the changes' mean size. That met our own marks. It had no case like this one, with such a species on this sort of substrate, so these values' errors may be larger. A transition metal's own line in a compound is less sure: r²SCAN missed 6 measured shifts of Ti, Cr, Fe and Co between gases by 0.45 eV on average, or 18% (HSE06 by 0.30 eV). The scale of Hf is set in a metallic crystal, and carries over to other materials less well. On such scales r²SCAN's binding energies of gases were off from measurements by -0.1 to +0.1 eV for Sn, -1.2 to -0.3 eV for Ti, -1.1 to -0.3 eV for Cr, +0.3 to +0.4 eV for Fe and +0.2 to +0.9 eV for Co (at most 0.3%), and no other element was tested. A distance between such a line and another element's has that error too, and shifts between like compounds should be surer. On the molecules by which we chose the PAW files, r²SCAN's shifts differed on average from those of all-electron PySCF, whose whole core relaxes, by 0.04 eV for Hf (2%; 3 molecules; 0.25 eV in the final-state part alone), 0.04 eV for N (1%; 8 molecules; 0.02 eV in the final-state part alone) and 0.05 eV for C (1%; 10 molecules; 0.03 eV in the final-state part alone). No all-electron calculation has tested the frozen core of Rh. In tests on Al, Cu or Ru, a line moved by 0.02 eV on average and 0.07 at most with the holes twice as far apart, at the same coverage (6 holes, in PBEsol); by 0.01 eV on average and 0.02 at most with a finer k-mesh (6 holes, in PBEsol); by 0.04 eV on average and 0.14 at most with a cutoff of 600 eV and exact projectors (6 holes, in r²SCAN). At the top of a tall species the holes' distance moved one by 0.11 eV. No thicker slab of a metal was tested. No shift of a surface species from a free molecule was checked against measurements, and such a one also has the error of the face's vacuum level. The lines are for this coverage, and include the field of the species in the other cells. In three PBEsol tests outside metals, a quarter of the coverage moved a line by 0.14 to 0.37 eV, or 14 to 27% of the species' change to the vacuum level. A line also depends on its structure: bonds 0.02 Å shorter moved one molecule's Hf 4f by 0.22 eV.", "substrate": {"about": "Its own lines are of a hole in a supercell of 64 atoms of the bulk crystal, at the slab's calculated lattice. The scales' crystals have lattices of their own, so even a pure metal's line can differ a little from the one that sets its scale.", "binding_energy_eV": {"Rh 3d5/2": {"r²SCAN": 307.22, "RPBE": 307.22, "PBEsol": 307.22}}, "clean_face's_work_function_eV": {"r²SCAN": 5.14, "RPBE": 4.97, "PBEsol": 5.29}, "work_function_with_the_species_in_r²SCAN_eV": 3.23}, "lines": [{"line": "Hf 4f7/2", "atom": "Hf1", "which_is": "Hf in C6H18HfN3, bonded to 3 N, and to 3 Rh of the surface", "atoms_like_it_with_itself": 1, "bond_lengths_ang": {"N": [2.05, 2.13, 2.13], "surface Rh": [2.54, 2.74, 2.76]}, "height_over_the_clean_face's_outermost_heavy_atom_ang": 2.2, "binding_energy_eV": {"r²SCAN": 14.98, "RPBE": 14.88, "PBEsol": 14.76}, "shifts": [{"from": "free Hf(NMe2)4's Hf bonded to 4 N", "eV": {"r²SCAN": -0.08, "RPBE": -0.16, "PBEsol": 0.13}, "initial-state_part_in_r²SCAN_eV": 2.29, "final-state_part_in_r²SCAN_eV": -2.37}], "in_r²SCAN": {"bader_charge_without_and_with_the_hole_e": [2.1, 1.89], "species'_gain_of_bader_electrons_with_the_hole": 1.04, "correction_for_the_hole's_images_already_included_eV": 0.0}}, {"line": "N 1s", "atom": "N2", "which_is": "N in C2H6N, bonded to 2 C, and to 2 Rh of the surface", "atoms_like_it_with_itself": 1, "bond_lengths_ang": {"C": [1.46, 1.47], "surface Rh": [2.06, 2.16]}, "height_over_the_clean_face's_outermost_heavy_atom_ang": 1.8, "binding_energy_eV": {"r²SCAN": 398.43, "RPBE": 398.49, "PBEsol": 398.67}, "shifts": [{"from": "free Hf(NMe2)4's N bonded to 2 C and Hf", "eV": {"r²SCAN": 0.6, "RPBE": 0.55, "PBEsol": 0.83}, "initial-state_part_in_r²SCAN_eV": 3.51, "final-state_part_in_r²SCAN_eV": -2.91}], "in_r²SCAN": {"bader_charge_without_and_with_the_hole_e": [-1.02, -1.1], "species'_gain_of_bader_electrons_with_the_hole": 0.78, "correction_for_the_hole's_images_already_included_eV": -0.01}}, {"line": "C 1s", "atom": "C3", "which_is": "C in C2H6N, bonded to 3 H and N", "atoms_like_it_with_itself": 2, "bond_lengths_ang": {"H": [1.1, 1.1, 1.1], "N": [1.46]}, "height_over_the_clean_face's_outermost_heavy_atom_ang": 2.7, "binding_energy_eV": {"r²SCAN": 285.17, "RPBE": 285.13, "PBEsol": 285.1}, "shifts": [{"from": "free Hf(NMe2)4's C bonded to 3 H and N (the mean of 8 such atoms, at 290.92 eV in r²SCAN, which lie from 290.85 to 290.98)", "eV": {"r²SCAN": -0.61, "RPBE": -0.74, "PBEsol": -0.51}, "initial-state_part_in_r²SCAN_eV": 1.87, "final-state_part_in_r²SCAN_eV": -2.48}], "in_r²SCAN": {"bader_charge_without_and_with_the_hole_e": [0.39, -0.78], "species'_gain_of_bader_electrons_with_the_hole": 0.64, "range_of_the_like_atoms'_initial-state_shifts_from_this_one_eV": [0.0, 0.15], "correction_for_the_hole's_images_already_included_eV": -0.02}}, {"line": "N 1s", "atom": "N4", "which_is": "N in C6H18HfN3, bonded to 2 C and Hf, and to Rh of the surface", "atoms_like_it_with_itself": 2, "bond_lengths_ang": {"C": [1.46, 1.46], "Hf": [2.13], "surface Rh": [2.23]}, "height_over_the_clean_face's_outermost_heavy_atom_ang": 2.4, "binding_energy_eV": {"r²SCAN": 398.48, "RPBE": 398.49, "PBEsol": 398.63}, "shifts": [{"from": "free Hf(NMe2)4's N bonded to 2 C and Hf", "eV": {"r²SCAN": 0.66, "RPBE": 0.56, "PBEsol": 0.78}, "initial-state_part_in_r²SCAN_eV": 3.04, "final-state_part_in_r²SCAN_eV": -2.38}], "in_r²SCAN": {"bader_charge_without_and_with_the_hole_e": [-1.21, -1.19], "species'_gain_of_bader_electrons_with_the_hole": 0.7, "correction_for_the_hole's_images_already_included_eV": -0.01}}, {"line": "N 1s", "atom": "N5", "which_is": "N in C6H18HfN3, bonded to 2 C and Hf", "atoms_like_it_with_itself": 1, "bond_lengths_ang": {"C": [1.45, 1.45], "Hf": [2.05]}, "height_over_the_clean_face's_outermost_heavy_atom_ang": 3.8, "doubt": "With a hole in every cell the work function is under 2 eV, so the species probably draws too many electrons. In one such test, putting the holes twice as far apart cut those by 30%, and the line by 0.11 eV.", "binding_energy_eV": {"r²SCAN": 397.99, "RPBE": 397.98, "PBEsol": 398.09}, "shifts": [{"from": "free Hf(NMe2)4's N bonded to 2 C and Hf", "eV": {"r²SCAN": 0.17, "RPBE": 0.05, "PBEsol": 0.25}, "initial-state_part_in_r²SCAN_eV": 1.8, "final-state_part_in_r²SCAN_eV": -1.63}], "in_r²SCAN": {"bader_charge_without_and_with_the_hole_e": [-1.31, -1.2], "species'_gain_of_bader_electrons_with_the_hole": 0.71, "correction_for_the_hole's_images_already_included_eV": -0.1}}, {"line": "C 1s", "atom": "C6", "which_is": "C in C6H18HfN3, bonded to 3 H and N", "atoms_like_it_with_itself": 1, "bond_lengths_ang": {"H": [1.1, 1.1, 1.1], "N": [1.45]}, "height_over_the_clean_face's_outermost_heavy_atom_ang": 3.9, "doubt": "With a hole in every cell the work function is under 2 eV, so the species probably draws too many electrons. In one such test, putting the holes twice as far apart cut those by 30%, and the line by 0.11 eV.", "binding_energy_eV": {"r²SCAN": 285.64, "RPBE": 285.61, "PBEsol": 285.52}, "shifts": [{"from": "free Hf(NMe2)4's C bonded to 3 H and N (the mean of 8 such atoms, at 290.92 eV in r²SCAN, which lie from 290.85 to 290.98)", "eV": {"r²SCAN": -0.14, "RPBE": -0.27, "PBEsol": -0.08}, "initial-state_part_in_r²SCAN_eV": 1.56, "final-state_part_in_r²SCAN_eV": -1.7}], "in_r²SCAN": {"bader_charge_without_and_with_the_hole_e": [0.38, -0.75], "species'_gain_of_bader_electrons_with_the_hole": 0.64, "correction_for_the_hole's_images_already_included_eV": -0.1}}, {"line": "C 1s", "atom": "C7", "which_is": "C in C6H18HfN3, bonded to 3 H and N", "atoms_like_it_with_itself": 5, "bond_lengths_ang": {"H": [1.1, 1.1, 1.11], "N": [1.47]}, "height_over_the_clean_face's_outermost_heavy_atom_ang": 2.8, "binding_energy_eV": {"r²SCAN": 285.38, "RPBE": 285.32, "PBEsol": 285.24}, "shifts": [{"from": "free Hf(NMe2)4's C bonded to 3 H and N (the mean of 8 such atoms, at 290.92 eV in r²SCAN, which lie from 290.85 to 290.98)", "eV": {"r²SCAN": -0.4, "RPBE": -0.55, "PBEsol": -0.36}, "initial-state_part_in_r²SCAN_eV": 1.98, "final-state_part_in_r²SCAN_eV": -2.38}], "in_r²SCAN": {"bader_charge_without_and_with_the_hole_e": [0.3, -0.8], "species'_gain_of_bader_electrons_with_the_hole": 0.61, "range_of_the_like_atoms'_initial-state_shifts_from_this_one_eV": [-0.05, 0.04], "correction_for_the_hole's_images_already_included_eV": -0.02}}, {"line": "Rh 3d5/2", "atom": "Rh8", "which_is": "surface Rh bonded to 9 Rh, and to N and Hf of the species", "atoms_like_it_with_itself": 2, "bond_lengths_ang": {"Rh": "2.63 to 2.85", "species N": [2.23], "species Hf": [2.76]}, "height_over_the_clean_face's_outermost_heavy_atom_ang": 0.2, "binding_energy_eV": {"r²SCAN": 307.15, "RPBE": 307.11, "PBEsol": 307.11}, "shifts": [{"from": "the substrate's own line", "eV": {"r²SCAN": -0.07, "RPBE": -0.11, "PBEsol": -0.11}, "initial-state_part_in_r²SCAN_eV": -0.24, "final-state_part_in_r²SCAN_eV": 0.17}], "in_r²SCAN": {"bader_charge_without_and_with_the_hole_e": [-0.02, -0.12], "correction_for_the_hole's_images_already_included_eV": 0.0}}, {"line": "Rh 3d5/2", "atom": "Rh9", "which_is": "surface Rh bonded to 9 Rh, and to Hf of the species", "atoms_like_it_with_itself": 1, "bond_lengths_ang": {"Rh": "2.64 to 2.79", "species Hf": [2.54]}, "height_over_the_clean_face's_outermost_heavy_atom_ang": 0.0, "binding_energy_eV": {"r²SCAN": 306.95, "RPBE": 306.92, "PBEsol": 306.91}, "shifts": [{"from": "the substrate's own line", "eV": {"r²SCAN": -0.27, "RPBE": -0.3, "PBEsol": -0.31}, "initial-state_part_in_r²SCAN_eV": -0.51, "final-state_part_in_r²SCAN_eV": 0.24}], "in_r²SCAN": {"bader_charge_without_and_with_the_hole_e": [-0.37, -0.43], "correction_for_the_hole's_images_already_included_eV": 0.0}}, {"line": "Rh 3d5/2", "atom": "Rh10", "which_is": "surface Rh bonded to 9 Rh, and to N of the species", "atoms_like_it_with_itself": 2, "bond_lengths_ang": {"Rh": "2.60 to 2.81", "species N": [2.16]}, "height_over_the_clean_face's_outermost_heavy_atom_ang": 0.2, "binding_energy_eV": {"r²SCAN": 307.04, "RPBE": 307.01, "PBEsol": 307.02}, "shifts": [{"from": "the substrate's own line", "eV": {"r²SCAN": -0.18, "RPBE": -0.21, "PBEsol": -0.2}, "initial-state_part_in_r²SCAN_eV": -0.32, "final-state_part_in_r²SCAN_eV": 0.14}], "in_r²SCAN": {"bader_charge_without_and_with_the_hole_e": [0.09, -0.03], "range_of_the_like_atoms'_initial-state_shifts_from_this_one_eV": [0.0, 0.15], "correction_for_the_hole's_images_already_included_eV": 0.0}}], "agreement_of_the_functionals": {"shifts_whose_sign_they_agree_on": 6, "shifts_whose_sign_they_disagree_on": 1, "other_shifts_within_0.1_eV_of_zero_in_one_or_more": 3, "their_mean_span": "0.17 eV, or 54% of the shifts' mean size"}, "clean_face's_top_atoms'_binding_energies_in_r²SCAN_eV": ["Rh bonded to 9 Rh, 0.0 Å deep: 306.79", "Rh bonded to 12 Rh, 2.2 Å deep: 307.41"], "structure": {"about": "In Å, with z along the outward normal. The atoms with lines are numbered, and the rest of the species and the slab's nearest atoms follow.", "cell_ang": [[10.714, 0.0, 0.0], [-5.357, 9.279, 0.0], [0.0, 0.0, 23.0]], "atoms": ["Hf1 0.00 0.00 0.00", "N2 3.90 1.75 -0.45", "C3 4.00 0.60 0.44", "N4 -0.41 2.09 0.14", "N5 1.06 -0.78 1.57", "C6 1.93 -1.94 1.61", "C7 -1.75 -2.37 0.58", "Rh8 -0.28 1.81 -2.06", "Rh9 1.09 -0.62 -2.21", "Rh10 2.47 1.74 -2.07", "C 4.08 2.95 0.38", "H 4.96 0.60 0.96", "H 3.19 0.61 1.17", "H 3.93 -0.35 -0.12", "H 3.43 2.90 1.27", "H 3.82 3.87 -0.16", "H 5.12 3.03 0.71", "C -1.61 2.78 0.60", "C 0.76 2.76 0.72", "H -1.57 3.85 0.31", "H -2.51 2.36 0.15", "H -1.68 2.74 1.70", "H 1.66 2.19 0.52", "H 0.63 2.90 1.81", "H 0.91 3.76 0.26", "N -1.89 -0.99 0.11", "C -3.12 -0.45 0.67", "H -1.77 -2.40 1.68", "H -0.81 -2.82 0.23", "H -2.58 -3.00 0.20", "H -3.30 0.57 0.33", "H -3.98 -1.06 0.34", "H -3.09 -0.47 1.77", "C 0.93 -0.16 2.87", "H 2.03 -2.38 0.61", "H 2.94 -1.69 1.97", "H 1.53 -2.72 2.28", "H 0.24 0.69 2.83", "H 0.54 -0.86 3.62", "H 1.89 0.23 3.24", "Rh 5.07 1.74 -2.16", "Rh 3.74 4.09 -2.29", "Rh 3.73 -0.65 -2.27", "Rh -1.69 -0.67 -2.05", "Rh 2.36 6.34 -2.27", "Rh 1.06 4.06 -2.26", "Rh -2.99 1.72 -2.26", "Rh -0.26 -2.93 -2.26", "Rh -1.64 4.07 -2.27", "Rh -0.29 0.17 -4.33", "Rh 2.39 -2.93 -2.24", "Rh -4.32 -0.62 -2.27", "Rh 1.05 -2.14 -4.42", "Rh 2.39 0.18 -4.41", "Rh 1.07 2.45 -4.33", "Rh -1.61 2.47 -4.39", "Rh 3.73 2.47 -4.41", "Rh -4.29 4.05 -2.26", "Rh 5.07 -2.93 -2.26"]}, "run_times": ["the ground state of a slab in VASP, in PBEsol and then RPBE and then r²SCAN (101 atoms): 4,837 s on 16 vCPUs (AMD EPYC).", "a core hole of a slab in VASP, in PBEsol and then RPBE and then r²SCAN, 10 runs (101 atoms): 1,822 to 3,641 s each on 16 vCPUs (AMD EPYC)."]}